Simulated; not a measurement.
{"formula": "Cu6Zn3As4S12", "space_group": "R3", "property": "Bader charges", "method": {"name": "r²SCAN, with Bader's analysis of the density", "program": "our DFT code", "known_error": "In our tests on over 100 crystals, our DFT code's and VASP's mean charges of an element differed by 0.01 e in the median, and by about 0.3 e at most, in perchlorates, where our DFT code's match a calculation with all the electrons."}, "notes": ["Sites are numbered by element in the order of the structure's list, and are given only where an element's atoms differ by 0.05 e or more.", "A Bader charge is not an oxidation state: in a salt it's usually smaller, and in an alloy it also counts how the atoms share the space.", "Our own script averages the atoms' charges, and gives any maximum of the density on a bond between two like atoms of a non-metal or metalloid to those atoms.", "The remaining notes are on the crystal's structure and ground state.", "r²SCAN puts Cu's and Ag's filled d levels too high, so such a compound's gap is typically 0.6 to 1.1 eV too narrow, and can close."], "values": {"mean_charges_e": {"Cu": 0.55, "Zn": 0.95, "As": 0.76, "S": -0.76}, "charges_of_unlike_sites_e": {"S1": -0.77, "S2": -0.76, "S3": -0.79, "S4": -0.73}, "mean_basin_volumes_Å3": {"Cu": 13.6, "Zn": 13.2, "As": 19.5, "S": 23.1}}, "structure": {"cell": {"a": 13.43, "c": 9.141}, "sites": [["Cu", "9b", 0.037, 0.592, 0], ["Cu", "9b", 0.0526, 0.1674, 0.6776], ["Zn", "9b", 0.1067, 0.3584, 0.9963], ["As", "3a", 0, 0, 0.3121], ["As", "9b", 0.1629, 0.1168, 0.9969], ["S", "9b", 0.0311, 0.5977, 0.7501], ["S", "9b", 0.0453, 0.1694, 0.4274], ["S", "9b", 0.1052, 0.3551, 0.7393], ["S", "9b", 0.1921, 0.1317, 0.7541]], "relaxed_in": "r²SCAN", "starting_structure": "a calculated one from the Materials Cloud three-dimensional crystals database, as copied in the data set Massive Atomic Diversity"}, "ground_state": {"method": "r²SCAN", "program": "our DFT code", "energy_above_hull_meV_per_atom": 32, "magnetic_order": "none"}, "run_times": {"this_property": ["Our DFT code, r²SCAN single point with Bader charges (25 atoms, 100 k-points): 22 s on 16 vCPUs (AMD EPYC)."]}}